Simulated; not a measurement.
{"series": "A free film of tetragonal (P4₂/nmc) ZrO2 with (001) faces, 8 layers of cations thick, at its crystal's own lattice, with both faces ended alike", "what_changes": "the ending", "about": "These values are gathered from the members' own records, and the series may have further members that aren't given here. A pair of members is compared in the methods that have both. The methods disagree on it if two put it in opposite orders, each by more than any stated margin, and it's otherwise too close to tell if one is within that margin. Signs are counted likewise. A percentage is null where the mean size is within the margin. Agreement between methods doesn't show that they're right.", "quantities": [{"quantity": "the film's gap, in eV", "methods_and_checks": [{"for": ["bare"], "about": "Single points, in VASP unless another code is named, on r²SCAN+rVV10 structures that the learned potential PET-MAD searched, at 0 K with static nuclei. One-shot HSE06 is HSE06's energy and levels on r²SCAN+rVV10's orbitals, without self-consistency. The crystals' ionisation energies in HSE06, one-shot or self-consistent, against 9 from photoemission on oxides and GaN: 7% off on average (our mark is 10%), and 3 are too large in size; the changes between them are 71% off (mark 50%), and 24 of 27 go the right way. This missed our marks. A search with twice the effort, from another seed, found a lower form, by over 0.02 J/m², in 0 of 40 bare films that keep their phase. The largest gain was 0.00 J/m², or 0% of their mean surface energy. The records give the forms so found, but a film with no such start may have missed as much. One-shot gaps are wider than self-consistent ones by 10% in TiO2, 32% in CeO2, and within 5% of them in our other compounds that had both."}, {"for": ["2 × (H2O taken up) on each face"], "about": "Single points, in VASP unless another code is named, on r²SCAN+rVV10 structures that the learned potential PET-MAD searched, at 0 K with static nuclei. One-shot HSE06 is HSE06's energy and levels on r²SCAN+rVV10's orbitals, without self-consistency. The crystals' ionisation energies in HSE06, one-shot or self-consistent, against 9 from photoemission on oxides and GaN: 7% off on average (our mark is 10%), and 3 are too large in size; the changes between them are 71% off (mark 50%), and 24 of 27 go the right way. This missed our marks. A search with twice the effort, from another seed, found a lower form, by over 0.02 J/m², in 3 of 34 films with an ending or moved ions that keep their phase. The largest gain was 0.09 J/m², or 8% of their mean surface energy. The records give the forms so found, but a film with no such start may have missed as much. With hydrogen on the faces, the levels depend on which of several nearly tied arrangements is lowest. In 33 of our first 94 watered films with several forms, those within 0.1 eV of each other differed by over 0.5 eV in the vacuum's step, and by up to 1.9 eV, or 30% of an ionisation energy. One-shot gaps are wider than self-consistent ones by 10% in TiO2, 32% in CeO2, and within 5% of them in our other compounds that had both."}, {"for": ["2 × (O replaced by 2 F) on each face"], "about": "Single points, in VASP unless another code is named, on r²SCAN+rVV10 structures that the learned potential PET-MAD searched, at 0 K with static nuclei. One-shot HSE06 is HSE06's energy and levels on r²SCAN+rVV10's orbitals, without self-consistency. The crystals' ionisation energies in HSE06, one-shot or self-consistent, against 9 from photoemission on oxides and GaN: 7% off on average (our mark is 10%), and 3 are too large in size; the changes between them are 71% off (mark 50%), and 24 of 27 go the right way. This missed our marks. A search with twice the effort, from another seed, found a lower form, by over 0.02 J/m², in 3 of 34 films with an ending or moved ions that keep their phase. The largest gain was 0.09 J/m², or 8% of their mean surface energy. The records give the forms so found, but a film with no such start may have missed as much. One-shot gaps are wider than self-consistent ones by 10% in TiO2, 32% in CeO2, and within 5% of them in our other compounds that had both."}], "members": [{"member": "bare", "r²SCAN+rVV10": 3.91, "one-shot HSE06": 5.13, "HSE06": 5.01}, {"member": "2 × (H2O taken up) on each face", "note": "A film that we count as having left this phase is 0.43 J/m² lower in r²SCAN+rVV10. Any faces with which it leaves its phase are passed over, so its faces needn't be those that it has at other thicknesses.", "r²SCAN+rVV10": 4.33, "one-shot HSE06": 5.66, "HSE06": 5.54}, {"member": "2 × (O replaced by 2 F) on each face", "note": "A film that we count as having left this phase is 0.39 J/m² lower in r²SCAN+rVV10. Any faces with which it leaves its phase are passed over, so its faces needn't be those that it has at other thicknesses.", "r²SCAN+rVV10": 4.37, "one-shot HSE06": 5.68, "HSE06": 5.52}], "agreement": {"margin": 0.05, "all methods": {"on_each_member's_sign": {"agree": 3, "disagree": 0}, "on_each_pair's_order": {"agree": 2, "disagree": 0, "too_close_to_tell": 1}}, "one-shot HSE06 against r²SCAN+rVV10": {"on_each_member's_sign": {"agree": 3, "disagree": 0}, "on_each_pair's_order": {"agree": 2, "disagree": 0, "too_close_to_tell": 1}, "mean_difference": 1.29, "mean_absolute_difference_as_percent_of_the_mean_size": 30.6, "mean_absolute_difference_in_changes_between_members_as_percent_of_their_mean_size": 23.9}, "HSE06 against r²SCAN+rVV10": {"on_each_member's_sign": {"agree": 3, "disagree": 0}, "on_each_pair's_order": {"agree": 2, "disagree": 0, "too_close_to_tell": 1}, "mean_difference": 1.15, "mean_absolute_difference_as_percent_of_the_mean_size": 27.4, "mean_absolute_difference_in_changes_between_members_as_percent_of_their_mean_size": 23.9}}}, {"quantity": "the crystal's ionisation energy through the film's faces, as their mean, in eV", "methods_and_checks": [{"for": ["bare"], "about": "Single points, in VASP unless another code is named, on r²SCAN+rVV10 structures that the learned potential PET-MAD searched, at 0 K with static nuclei. One-shot HSE06 is HSE06's energy and levels on r²SCAN+rVV10's orbitals, without self-consistency. The crystals' ionisation energies in HSE06, one-shot or self-consistent, against 9 from photoemission on oxides and GaN: 7% off on average (our mark is 10%), and 3 are too large in size; the changes between them are 71% off (mark 50%), and 24 of 27 go the right way. This missed our marks. A search with twice the effort, from another seed, found a lower form, by over 0.02 J/m², in 0 of 40 bare films that keep their phase. The largest gain was 0.00 J/m², or 0% of their mean surface energy. The records give the forms so found, but a film with no such start may have missed as much. One-shot gaps are wider than self-consistent ones by 10% in TiO2, 32% in CeO2, and within 5% of them in our other compounds that had both."}, {"for": ["2 × (H2O taken up) on each face"], "about": "Single points, in VASP unless another code is named, on r²SCAN+rVV10 structures that the learned potential PET-MAD searched, at 0 K with static nuclei. One-shot HSE06 is HSE06's energy and levels on r²SCAN+rVV10's orbitals, without self-consistency. The crystals' ionisation energies in HSE06, one-shot or self-consistent, against 9 from photoemission on oxides and GaN: 7% off on average (our mark is 10%), and 3 are too large in size; the changes between them are 71% off (mark 50%), and 24 of 27 go the right way. This missed our marks. A search with twice the effort, from another seed, found a lower form, by over 0.02 J/m², in 3 of 34 films with an ending or moved ions that keep their phase. The largest gain was 0.09 J/m², or 8% of their mean surface energy. The records give the forms so found, but a film with no such start may have missed as much. With hydrogen on the faces, the levels depend on which of several nearly tied arrangements is lowest. In 33 of our first 94 watered films with several forms, those within 0.1 eV of each other differed by over 0.5 eV in the vacuum's step, and by up to 1.9 eV, or 30% of an ionisation energy. One-shot gaps are wider than self-consistent ones by 10% in TiO2, 32% in CeO2, and within 5% of them in our other compounds that had both."}, {"for": ["2 × (O replaced by 2 F) on each face"], "about": "Single points, in VASP unless another code is named, on r²SCAN+rVV10 structures that the learned potential PET-MAD searched, at 0 K with static nuclei. One-shot HSE06 is HSE06's energy and levels on r²SCAN+rVV10's orbitals, without self-consistency. The crystals' ionisation energies in HSE06, one-shot or self-consistent, against 9 from photoemission on oxides and GaN: 7% off on average (our mark is 10%), and 3 are too large in size; the changes between them are 71% off (mark 50%), and 24 of 27 go the right way. This missed our marks. A search with twice the effort, from another seed, found a lower form, by over 0.02 J/m², in 3 of 34 films with an ending or moved ions that keep their phase. The largest gain was 0.09 J/m², or 8% of their mean surface energy. The records give the forms so found, but a film with no such start may have missed as much. One-shot gaps are wider than self-consistent ones by 10% in TiO2, 32% in CeO2, and within 5% of them in our other compounds that had both."}], "members": [{"member": "bare", "r²SCAN+rVV10": 8.15, "one-shot HSE06": 8.87, "HSE06": 8.89}, {"member": "2 × (H2O taken up) on each face", "note": "A film that we count as having left this phase is 0.43 J/m² lower in r²SCAN+rVV10. Any faces with which it leaves its phase are passed over, so its faces needn't be those that it has at other thicknesses.", "r²SCAN+rVV10": 6.86, "one-shot HSE06": 7.58, "HSE06": 7.57}, {"member": "2 × (O replaced by 2 F) on each face", "note": "A film that we count as having left this phase is 0.39 J/m² lower in r²SCAN+rVV10. Any faces with which it leaves its phase are passed over, so its faces needn't be those that it has at other thicknesses.", "r²SCAN+rVV10": 8.75, "one-shot HSE06": 9.48, "HSE06": 9.56}], "agreement": {"margin": 0.05, "all methods": {"on_each_member's_sign": {"agree": 3, "disagree": 0}, "on_each_pair's_order": {"agree": 3, "disagree": 0}}, "one-shot HSE06 against r²SCAN+rVV10": {"on_each_member's_sign": {"agree": 3, "disagree": 0}, "on_each_pair's_order": {"agree": 3, "disagree": 0}, "mean_difference": 0.723, "mean_absolute_difference_as_percent_of_the_mean_size": 9.1, "mean_absolute_difference_in_changes_between_members_as_percent_of_their_mean_size": 0.5}, "HSE06 against r²SCAN+rVV10": {"on_each_member's_sign": {"agree": 3, "disagree": 0}, "on_each_pair's_order": {"agree": 3, "disagree": 0}, "mean_difference": 0.753, "mean_absolute_difference_as_percent_of_the_mean_size": 9.5, "mean_absolute_difference_in_changes_between_members_as_percent_of_their_mean_size": 5.3}}}, {"quantity": "the mean surface stress, in N/m", "methods_and_checks": [{"for": ["bare"], "about": "Single points, in VASP unless another code is named, on r²SCAN+rVV10 structures that the learned potential PET-MAD searched, at 0 K with static nuclei. One-shot HSE06 is HSE06's energy and levels on r²SCAN+rVV10's orbitals, without self-consistency. It hasn't been checked against measurements. A search with twice the effort, from another seed, found a lower form, by over 0.02 J/m², in 0 of 40 bare films that keep their phase. The largest gain was 0.00 J/m², or 0% of their mean surface energy. The records give the forms so found, but a film with no such start may have missed as much."}, {"for": ["2 × (H2O taken up) on each face", "2 × (O replaced by 2 F) on each face"], "about": "Single points, in VASP unless another code is named, on r²SCAN+rVV10 structures that the learned potential PET-MAD searched, at 0 K with static nuclei. One-shot HSE06 is HSE06's energy and levels on r²SCAN+rVV10's orbitals, without self-consistency. It hasn't been checked against measurements. A search with twice the effort, from another seed, found a lower form, by over 0.02 J/m², in 3 of 34 films with an ending or moved ions that keep their phase. The largest gain was 0.09 J/m², or 8% of their mean surface energy. The records give the forms so found, but a film with no such start may have missed as much."}], "members": [{"member": "bare", "r²SCAN+rVV10": 1.92}, {"member": "2 × (H2O taken up) on each face", "note": "A film that we count as having left this phase is 0.43 J/m² lower in r²SCAN+rVV10. Any faces with which it leaves its phase are passed over, so its faces needn't be those that it has at other thicknesses.", "r²SCAN+rVV10": -1.82}, {"member": "2 × (O replaced by 2 F) on each face", "note": "A film that we count as having left this phase is 0.39 J/m² lower in r²SCAN+rVV10. Any faces with which it leaves its phase are passed over, so its faces needn't be those that it has at other thicknesses.", "r²SCAN+rVV10": -1.65}]}]}